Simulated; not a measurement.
{"material": "amorphous Si₇₆C₁₆H₈ at 2.123 g/cm³", "family": "covalent amorphous films", "design": {"base": "Si", "second": "C", "second_percent": 16, "third": "H", "third_percent": 8, "fourth": null, "fourth_percent": 0, "packing": 90}, "nominal_atomic_percent": {"C": 16.0, "H": 8.0, "Si": 76.0}, "method": "One cell of this glass, which learned potentials quenched from the melt and DFT then relaxed. One cell's values scatter about the glass's. Springs hindered gas molecules from forming while it was hot, and where there is Si they also hinder any O from bonding to C or H. The density is an input. So fast a quench leaves far more dangling bonds than a real film has, and the composition may really crystallise or unmix. VASP then calculated the cells in r²SCAN+rVV10 at one k-point, without spin. A cell counts as relaxed if no force is over 0.15 eV/Å. A learned potential proposes how the ions follow a strain or a field, and directions in which it slides are pinned. That can leave one cell's modulus a fifth too high. The moduli are Voigt's averages, an upper bound. Neighbours are counted within 0.4 Å of the sum of their covalent radii but not across four-membered rings, and their means are over the atoms other than hydrogen. The mean bond length averages each kind of bond's median, and leaves out bonds to hydrogen. The formation energy is from the elements' crystals and molecules, whose runs had their own cutoff and k-meshes, with no correction. The electrons' responses are plain r²SCAN's. The spectrum is of independent electrons on a finer mesh, with the empty bands raised by HSE06's shift. The index is at 633 nm, from ε∞ in a finite field, with that spectrum's dispersion. A defect's absorption can pull a cell's index below √ε∞.", "check_against_measurements": {"summary": "Against measurements on deposited films, at their measured densities, this method's mean error, and its root-mean-square error in a change, were: Young's modulus 15% high and 31% (9 cases, and 4 with no value); index 31% high and 76% (10 cases, and 7 with no value); dielectric constant κ 4% low and 23% (13 cases, and 1 with no value). Over amorphous materials of all sorts, they were 1% high and 2% for 50 bond lengths, and 1% high and 13% for 53 coordination numbers. The index did no better than predicting no change. No formation energy or thermal conductivity was compared.", "properties": {"Young's modulus": {"bar": "missed, with an error in a change of 31%, against a bar of 22% and 143% for predicting no change", "least_change_taken_as_resolved": "37%"}, "dielectric constant κ": {"bar": "missed, with an error in a change of 23%, against a bar of 15% and 40% for predicting no change", "least_change_taken_as_resolved": "27%"}, "mean bond length": {"bar": "missed, with an error in a change of 2.7% among films, against a bar of 2% and 22% for predicting no change", "least_change_taken_as_resolved": "4%"}, "mean coordination number": {"bar": "missed, with an error in a change of 13% (15% among films), against a bar of 10% and 69% for predicting no change", "least_change_taken_as_resolved": "17%"}}, "failed": {"refractive index": "an error in a change of 76%, against a bar of 3.5% and 18% for predicting no change"}}, "atoms_in_the_cell": {"C": 17, "H": 8, "Si": 80}, "density_g_per_cm3": 2.123, "youngs_modulus_gpa": 105.462, "mean_coordination": 3.835, "mean_bond_length_angstrom": 2.248, "formation_energy_ev_per_atom": 0.344, "pressure_gpa": -4.096, "bulk_modulus_gpa": 60.167, "shear_modulus_gpa": 43.656, "hse06_gap_between_levels_at_gamma_ev": 0.203, "failures": ["It gave no response to a field. Its gap in r²SCAN is under 0.25 eV, which is too narrow for a finite field."], "structure_from_the_learned_potential": {"cubic_cell_side_angstrom": 12.436, "positions_angstrom": {"C": [[2.705, 1.211, 4.575], [3.184, 7.849, 3.176], [5.201, 6.19, 4.894], [11.289, 2.662, 2.009], [10.289, 6.405, 3.427], [4.478, 9.284, 5.695], [2.949, 3.971, 4.63], [1.216, 7.252, 6.082], [10.676, 2.51, 3.236], [10.737, 3.073, 0.777], [2.615, 10.852, 2.497], [10.646, 7.539, 6.987], [2.449, 6.7, 5.865], [1.751, 0.847, 1.633], [12.197, 7.371, 9.779], [10.606, 3.564, 12.092], [11.457, 7.082, 4.086]], "H": [[12.055, 0.869, 11.708], [9.078, 11.386, 2.073], [9.402, 9.672, 11.523], [2.48, 7.017, 3.035], [10.247, 5.337, 3.677], [11.153, 2.829, 9.658], [10.282, 6.487, 2.338], [9.677, 1.288, 9.499]], "Si": [[9.068, 8.817, 0.278], [6.256, 11.696, 1.446], [6.735, 12.352, 5.459], [5.633, 10.229, 4.472], [4.476, 9.753, 9.336], [5.763, 2.235, 6.055], [2.04, 0.043, 3.298], [0.067, 11.931, 4.427], [10.724, 4.084, 10.342], [1.64, 5.379, 11.532], [2.246, 11.019, 11.181], [6.988, 3.161, 10.235], [2.724, 10.2, 5.685], [1.596, 11.503, 0.973], [8.858, 2.032, 3.626], [7.655, 3.516, 5.228], [1.589, 2.762, 4.081], [7.493, 1.432, 11.742], [4.677, 0.688, 7.621], [4.489, 10.475, 2.374], [8.978, 6.851, 6.421], [3.188, 1.721, 0.652], [5.498, 9.383, 7.305], [2.669, 4.827, 6.335], [3.204, 7.935, 9.924], [1.526, 3.117, 12.054], [0.37, 7.48, 11.65], [11.794, 10.749, 0.865], [11.397, 4.304, 6.379], [7.091, 7.592, 7.608], [10.527, 7.81, 8.929], [11.336, 12.037, 11.377], [12.211, 8.417, 3.11], [2.692, 0.146, 6.248], [11.764, 2.585, 4.82], [11.426, 0.647, 6.14], [6.759, 5.473, 3.996], [0.941, 9.023, 6.673], [4.107, 5.127, 3.811], [11.413, 8.43, 0.844], [9.214, 0.322, 10.538], [6.481, 11.51, 7.6], [9.097, 0.205, 5.178], [3.949, 7.608, 4.953], [1.019, 8.598, 9.042], [0.759, 2.451, 1.751], [4.712, 4.145, 7.453], [0.85, 4.154, 7.831], [1.373, 2.27, 9.266], [11.877, 6.589, 5.839], [9.599, 10.372, 4.78], [8.561, 7.007, 4.133], [4.151, 2.408, 4.369], [10.956, 9.379, 6.54], [0.206, 11.0, 9.567], [9.072, 4.524, 6.936], [7.162, 1.45, 1.793], [0.178, 5.505, 9.684], [7.766, 9.228, 3.892], [6.0, 11.996, 11.619], [3.866, 5.847, 10.877], [8.623, 4.558, 9.338], [8.205, 11.041, 9.231], [7.227, 7.809, 11.591], [4.824, 3.858, 9.777], [5.756, 5.946, 6.661], [6.51, 9.915, 10.545], [5.505, 4.889, 1.957], [5.046, 2.553, 2.045], [2.44, 8.757, 11.989], [5.293, 6.643, 0.255], [3.842, 0.318, 11.302], [2.011, 9.346, 3.498], [8.255, 6.903, 9.593], [3.676, 1.798, 9.493], [10.394, 10.154, 8.68], [8.08, 10.298, 1.826], [11.208, 10.604, 3.154], [0.724, 0.365, 7.902], [3.992, 8.314, 1.48]]}}, "structure_relaxed_by_dft": {"cubic_cell_side_angstrom": 12.436, "positions_angstrom": {"C": [[2.717, 1.216, 4.594], [3.195, 7.832, 3.18], [5.212, 6.176, 4.939], [11.263, 2.665, 2.017], [10.28, 6.453, 3.436], [4.501, 9.304, 5.675], [2.95, 3.991, 4.614], [1.233, 7.26, 6.113], [10.646, 2.514, 3.243], [10.731, 3.06, 0.773], [2.605, 10.86, 2.511], [10.64, 7.508, 7.014], [2.481, 6.708, 5.89], [1.74, 0.858, 1.651], [12.189, 7.365, 9.816], [10.633, 3.523, 12.064], [11.467, 7.122, 4.11]], "H": [[12.066, 0.888, 11.638], [9.06, 11.408, 2.089], [9.422, 9.697, 11.525], [2.444, 7.031, 3.048], [10.268, 5.369, 3.652], [11.17, 2.796, 9.603], [10.305, 6.537, 2.341], [9.669, 1.297, 9.454]], "Si": [[9.075, 8.843, 0.285], [6.224, 11.683, 1.396], [6.718, 12.32, 5.375], [5.642, 10.232, 4.425], [4.481, 9.738, 9.277], [5.803, 2.129, 5.957], [2.046, 0.056, 3.312], [0.011, 12.0, 4.377], [10.755, 4.047, 10.309], [1.622, 5.368, 11.563], [2.219, 10.994, 11.262], [6.992, 3.238, 10.32], [2.739, 10.203, 5.709], [1.558, 11.521, 0.998], [8.824, 2.035, 3.619], [7.648, 3.502, 5.211], [1.592, 2.766, 4.075], [7.474, 1.428, 11.728], [4.738, 0.729, 7.633], [4.478, 10.472, 2.338], [8.971, 6.819, 6.415], [3.193, 1.719, 0.64], [5.539, 9.355, 7.298], [2.702, 4.832, 6.349], [3.235, 7.925, 9.907], [1.512, 3.113, 12.051], [0.361, 7.456, 11.706], [11.775, 10.783, 0.877], [11.405, 4.301, 6.358], [7.1, 7.559, 7.605], [10.509, 7.79, 8.956], [11.317, 12.054, 11.368], [12.257, 8.427, 3.119], [2.72, 0.154, 6.27], [11.764, 2.559, 4.825], [11.404, 0.631, 6.169], [6.753, 5.468, 3.991], [0.964, 9.033, 6.695], [4.074, 5.182, 3.806], [11.411, 8.463, 0.864], [9.203, 0.339, 10.51], [6.521, 11.497, 7.553], [9.09, 0.153, 5.134], [3.959, 7.611, 4.963], [1.035, 8.569, 9.047], [0.758, 2.467, 1.764], [4.664, 4.121, 7.522], [0.861, 4.164, 7.822], [1.4, 2.282, 9.289], [11.892, 6.596, 5.868], [9.606, 10.314, 4.78], [8.551, 7.003, 4.123], [4.164, 2.413, 4.336], [10.975, 9.352, 6.518], [0.245, 10.97, 9.592], [9.078, 4.496, 6.919], [7.121, 1.435, 1.77], [0.205, 5.499, 9.69], [7.751, 9.217, 3.88], [5.991, 11.966, 11.57], [3.84, 5.859, 10.919], [8.645, 4.556, 9.328], [8.224, 11.04, 9.22], [7.243, 7.817, 11.598], [4.806, 3.891, 9.85], [5.636, 5.952, 6.761], [6.516, 9.896, 10.49], [5.489, 4.924, 1.968], [5.022, 2.581, 2.024], [2.429, 8.723, 11.976], [5.306, 6.671, 0.267], [3.82, 0.282, 11.283], [2.012, 9.348, 3.523], [8.259, 6.902, 9.605], [3.703, 1.816, 9.506], [10.399, 10.131, 8.67], [8.072, 10.31, 1.822], [11.185, 10.652, 3.138], [0.738, 0.36, 7.938], [3.98, 8.303, 1.471]]}}, "run_times": ["melt and quenches on learned NEPs in LAMMPS, and an anneal on PET-MAD-S 1.6, 6 runs (105 to 110 atoms): 4,330 to 6,357 s each on 4 vCPUs (AMD EPYC).", "r²SCAN+rVV10 relaxation in VASP, 6 runs (105 to 110 atoms): 537 to 1,399 s each on 16 vCPUs (AMD EPYC, Intel Xeon).", "r²SCAN response to a field in VASP, 2 runs (105 to 110 atoms): 2,705 to 3,204 s each on 16 vCPUs (AMD EPYC).", "r²SCAN+rVV10 force constants in VASP, 2 runs (105 to 110 atoms): 770 to 898 s each on 16 vCPUs (AMD EPYC).", "r²SCAN+rVV10 elastic constants in VASP, 6 runs (105 to 110 atoms): 700 to 1,825 s each on 16 vCPUs (AMD EPYC, Intel Xeon).", "HSE06 levels in VASP, 4 runs (105 to 110 atoms): 113 to 245 s each on 16 vCPUs (AMD EPYC).", "r²SCAN optical spectrum in VASP, 4 runs (105 to 110 atoms): 811 to 1,117 s each on 16 vCPUs (AMD EPYC).", "r²SCAN response to a field in VASP, with no result, 2 runs: 109 to 146 s each on 16 vCPUs (AMD EPYC)."]}